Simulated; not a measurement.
{"formula": "Ag2Cr2O7", "space_group": "P-1", "property": "Seebeck coefficient against doping and temperature", "of": {"carriers": "electrons"}, "method": {"name": "Boltzmann equation at a constant relaxation time, on r²SCAN's bands with spin–orbit coupling", "program": "The DFT code and BoltzTraP2 26.3.1", "known_error": "In our only tests with gaps over 1 eV in r²SCAN, on three oxides and TiCoSb, whose gaps reach 2.2 eV, it fell short of all 14 measured coefficients, typically by a third."}, "notes": ["BoltzTraP2 interpolated the bands from 256 k-points that symmetry leaves distinct, and misses further points near the edges by about 1 meV.", "Each mass is that of one parabolic band with as many electrons and the same conductivity or Seebeck coefficient. Those are of the electrons alone, and count the undoped crystal's own among them.", "The values without an axis are for grains of all orientations side by side. In so low a symmetry the axes are the conductivity's principal ones, which are found anew at each doping and temperature.", "While one sign of carrier conducts, the coefficient depends on how the relaxation time changes with energy, and not on its length. The second set of values has scattering in proportion to the density of states, which in doped crystals missed measurements by more, nearly always falling short, and sometimes had the wrong sign.", "Doping only moves the Fermi level in the static crystal's bands, which is crude at 10²¹ per cm³. Phonon drag and polarons are left out, and whether the crystal can be so doped or so heated isn't calculated.", "The remaining notes are on the crystal's structure and ground state.", "The gap in r²SCAN is typically 20 to 30% too narrow, by our tests."], "caution": "Some of these results are doubtful; see the notes after them.", "values": {"net_doping_per_cm3": [1e+18, 1e+19, 1e+20, 1e+21], "seebeck_coefficient_microvolt_per_K": {"300 K": [-740, -542, -343, -146], "600 K": [-790, -592, -393, -194], "900 K": [-707, -620, -423, -224]}, "seebeck_coefficient_with_scattering_by_density_of_states_microvolt_per_K": {"300 K": [-717, -519, -322, -131], "600 K": [-771, -573, -374, -175], "900 K": [-651, -601, -404, -204]}, "seebeck_coefficient_by_axis_microvolt_per_K": {"best conducting": {"300 K": [-719, -521, -325, -155], "600 K": [-793, -595, -396, -195], "900 K": [-667, -619, -422, -222]}, "second": {"300 K": [-749, -550, -349, -122], "600 K": [-775, -576, -378, -181], "900 K": [-705, -613, -416, -220]}, "third": {"300 K": [-769, -570, -372, -168], "600 K": [-808, -610, -411, -209], "900 K": [-779, -631, -433, -231]}}, "conductivity_over_relaxation_time_1e18_per_ohm_m_s": {"300 K": [0.0055, 0.055, 0.54, 5.0], "600 K": [0.0041, 0.041, 0.41, 3.8], "900 K": [0.0035, 0.031, 0.31, 2.9]}, "conductivity_over_relaxation_time_by_axis_1e18_per_ohm_m_s": {"best conducting": {"300 K": [0.0071, 0.071, 0.7, 6.4], "600 K": [0.0052, 0.052, 0.52, 4.9], "900 K": [0.0045, 0.04, 0.39, 3.7]}, "second": {"300 K": [0.0061, 0.061, 0.61, 5.4], "600 K": [0.0042, 0.042, 0.41, 3.7], "900 K": [0.0033, 0.03, 0.3, 2.7]}, "third": {"300 K": [0.0032, 0.032, 0.32, 3.4], "600 K": [0.0029, 0.029, 0.29, 2.8], "900 K": [0.0025, 0.023, 0.23, 2.2]}}, "undoped_seebeck_coefficient_microvolt_per_K": {"900 K": 83}, "undoped_seebeck_coefficient_with_scattering_by_density_of_states_microvolt_per_K": {"900 K": 223}, "undoped_seebeck_coefficient_by_axis_microvolt_per_K": {"best conducting": {"900 K": 233}, "second": {"900 K": 80}, "third": {"900 K": -381}}, "undoped_conductivity_over_relaxation_time_1e18_per_ohm_m_s": {"900 K": 0.0016}, "undoped_conductivity_over_relaxation_time_by_axis_1e18_per_ohm_m_s": {"best conducting": {"900 K": 0.0025}, "second": {"900 K": 0.0015}, "third": {"900 K": 0.00081}}, "undoped_carriers_of_each_sign_per_cm3": {"900 K": 2.4e+17}, "fermi_level_above_the_conduction_band_bottom_eV": {"300 K": [-0.17, -0.11, -0.05, 0.03], "600 K": [-0.39, -0.26, -0.15, -0.01], "900 K": [-0.61, -0.44, -0.26, -0.07]}, "conductivity_mass_in_electron_masses": {"300 K": [5.2, 5.2, 5.2, 5.6], "600 K": [6.9, 6.9, 6.9, 7.5], "900 K": [9.1, 9.1, 9.2, 9.8]}, "seebeck_mass_in_electron_masses": {"300 K": [6.7, 6.7, 6.7, 5.9], "600 K": [5.0, 5.0, 4.9, 4.6], "900 K": [4.2, 4.2, 4.1, 3.9]}, "highest_power_factor_over_relaxation_time_1e10_W_per_m_K2_s": {"300 K": 11, "600 K": 14, "900 K": 14}, "doping_at_that_power_factor_per_cm3": {"300 K": 7e+20, "600 K": 1e+21, "900 K": 1e+21}, "seebeck_coefficient_at_that_power_factor_microvolt_per_K": {"300 K": -179, "600 K": -194, "900 K": -224}, "gap_of_these_bands_eV": 1.43}, "structure": {"cell": {"a": 6.529, "b": 6.843, "c": 7.091, "alpha": 91.83, "beta": 112.16, "gamma": 94.39}, "sites": [["Ag", "2i", 0.2327, 0.1306, 0.4544], ["Ag", "2i", 0.2549, 0.6505, 0.181], ["Cr", "2i", 0.2555, 0.1594, 0.9809], ["Cr", "2i", 0.3, 0.6559, 0.6852], ["O", "2i", 0.0463, 0.6394, 0.6637], ["O", "2i", 0.1278, 0.3508, -0.0031], ["O", "2i", 0.1666, 0.0674, 0.7485], ["O", "2i", 0.231, 0.0016, 0.1398], ["O", "2i", 0.343, 0.7955, 0.5174], ["O", "2i", 0.3882, 0.4424, 0.6659], ["O", "2i", 0.4609, 0.7566, 0.9358]], "relaxed_in": "r²SCAN", "starting_structure": "a measured one from the Crystallography Open Database"}, "ground_state": {"method": "r²SCAN", "program": "dft", "energy_above_hull_meV_per_atom": 0, "magnetic_order": "none"}, "notes_on_the_results": {"notes": ["The undoped crystal's own electrons and holes change the coefficient by 10 μV/K or more up to 10¹⁸ per cm³ at 900 K, and the second set's often at heavier doping and lower temperature too. Those values hang on the gap, and on giving electrons and holes the same relaxation time. r²SCAN usually makes a gap too narrow. HSE06 gives these bands a gap of 2.42 eV.", "The electrons are so heavy that they may hop rather than move in bands, which the calculation assumes.", "The bands have a gap of 1.43 eV, against a gap of 1.46 eV without spin–orbit coupling.", "Within 0.3 eV of their bottom, the conduction bands have minima at Γ (one valley), at a point near k = (0.05, 0.22, −0.07) (2 valleys, 0.11 eV higher) and at the zone-boundary point k = (0.5, −0.5, 0) (one valley, 0.28 eV higher). Here k is in the reciprocal axes of the conventional cell. Valleys with a barrier of under 15 meV between them count as one.", "The undoped values hang on the gap, and the coefficient above all on the assumption that electrons and holes have the same relaxation time. At 300 and 600 K the gap is too wide for the sums to give them.", "The highest power factor is sought among the dopings of 10¹⁷ to 10²¹ per cm³ that give the coefficient the carriers' own sign, and leave the Fermi level within 0.5 eV of the gap. At 600 and 900 K it is still rising at one of those limits."]}, "run_times": {"this_property": ["r²SCAN+SOC single point with band energies, 3 runs (22 atoms, 36 k-points): from 76 s (bands at 76 k-points) to 82 s (bands at 110 k-points) on 16 vCPUs (Intel Xeon), summing to 4.0 min.", "BoltzTraP2, band interpolation and Boltzmann transport (22 atoms, 20 bands, 256 irreducible k-points): 4 s on 4 vCPUs (AMD EPYC).", "BoltzTraP2, band interpolation and search for valleys (22 atoms, 20 bands, 256 irreducible k-points): 2 s on 4 vCPUs (AMD EPYC).", "Together these used 64 vCPU-minutes."]}}